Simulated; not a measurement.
{"subject": "Segregation of Au to the coincidence interface of Mo(110) with Ru(0001)", "series": ["Guests at the coincidence interface of Mo(110) with Ru(0001), in which the guest changes", "Au at the interfaces of Mo (bcc), in which the other material or the faces that meet changes"], "method": "Plane-wave PAW r²SCAN, at a cutoff of 450 eV, with no spin–orbit coupling, zero-point energy or entropy. The periodic cell has 154 sites and one guest for every 1.05 nm² of the interface, 9.5 Å from its images. Its size is fixed, and its second interface, whose atoms are held, is 13.3 Å away across the Mo. The learned potential PET-MAD proposed forms at the interface from 33 starts. r²SCAN relaxed 7 of those forms, mostly the likeliest to be lowest. The perfect crystal, in a cell of 128 sites, was searched likewise. The starts had the guest both on sites and in holes, and an atom that it replaces goes to the perfect crystal. A guest beside a vacancy wasn't tried, and a large one may lie lower there. Nor was it tried on the sites of the Ru or inside that, where it may lie lower. Relaxations ran to 0.015 eV/Å, looser than the program's default, on 4 k-points with a Gaussian smearing of 0.25 eV. Each energy is a single point on 24 k-points, at a smearing of 0.15 eV, with a search for lower electronic states, extrapolated to no smearing. In those the program solves a few k-points and interpolates to the rest, which isn't its default, and the search's trials take a coarser mesh. The other cells' meshes are about as dense. The other methods are such single points on r²SCAN's lowest structures, scaled to their own volume of Mo: PBEsol (360 eV, lengths × 0.9932) and RPBE (360 eV, lengths × 1.008). Neighbours are an element's atoms up to 1.25 times as far as its nearest. A segregation energy is a form's energy less that of the guest's lowest form in the perfect crystal, so a negative one means that the interface binds it. Whether the guest would dissolve or precipitate isn't tested.", "known_errors": "In our tests on 6 cases at interfaces, twice the area moved the lowest segregation energy by 0.04 eV on average (8% of the mean size, and at most 0.11 eV), and the change in the work of separation by 0.07 eV on average (8% of the mean size, and at most 0.18 eV). Harder searches on other potentials found a form over 0.05 eV lower, in the bulk or at the interface, in none of 20 random cases, and on the faces in 4 of 20. None of those tests had a compound wire or SiO2. ", "lab_check": "Too few measurements could be compared to pass or fail our segregation energies at interfaces. Against the only one, a loosely measured enthalpy at Al's interface with Al₂O₃, r²SCAN bound the guest too weakly, by 57% of the measured size.", "clean_interface": {"method": "r²SCAN", "surface_cells_of_wire_and_partner": [15, 16], "angle_between_their_shortest_lattice_vectors_deg": 24.7, "wire_strain_percent": 0, "partner_principal_strains_percent": [3.0, 0.9], "wire_thickness_A": 13.3, "partner_thickness_A": 8.6, "wire_atoms_in_a_full_layer": 15, "wire_atoms_added_at_the_interface": 0, "wires_outer_layers": [{"atoms": 15, "spacing_from_the_partners_first_layer_A": 2.27}], "pairs_across_the_interface": {"Mo-Ru": {"shortest_A": 2.43, "within_3.6_A": {"pairs_per_nm2": 51.3, "mean_A": 2.94}}}, "work_of_separation_J_m2": 4.95, "work_of_parting_one_layer_within_the_wire_J_m2": 5.99, "found_by": "learned potentials' searches over translations and the number of the wire's atoms, with the lowest forms relaxed in r²SCAN. The orientation and termination were chosen, and the interface was kept sharp."}, "in_the_perfect_crystal": [{"form": "in place of Mo", "r²SCAN": {"site_without_the_guest": {"neighbours": "14 Mo at a mean 2.91 Å", "Voronoi_volume_A3": 15.6}, "guest_to_neighbours_A": {"Mo": [2.8, 2.8, 2.8, 2.8, 2.8, 2.8, 2.8, 2.8, 3.11, 3.11, 3.11, 3.11, 3.11, 3.11]}, "guest_Voronoi_volume_A3": 16.3, "largest_move_of_the_host_A": 0.07, "guest_Bader_charge_e": -1.15}}], "at_the_interface": [{"form": "in place of Mo, 1.1 Å from the plane", "such_places_per_nm2": 1.9, "r²SCAN": {"site_without_the_guest": {"neighbours": "1 Ru at a mean 2.43 Å and 10 Mo at a mean 2.90 Å", "Voronoi_volume_A3": 15.9}, "guest_to_neighbours_A": {"Ru": [2.6], "Mo": [2.68, 2.68, 2.8, 2.81, 2.82, 2.84, 2.99, 2.99, 3.07, 3.09]}, "guest_Voronoi_volume_A3": 16.6, "largest_move_of_the_host_A": 0.18, "guest_Bader_charge_e": -1.0, "segregation_energy_eV": -0.74}}, {"form": "in place of Mo, 1.1 Å from the plane (the roomiest site)", "such_places_per_nm2": 0.95, "r²SCAN": {"site_without_the_guest": {"neighbours": "1 Ru at a mean 2.43 Å and 10 Mo at a mean 2.90 Å", "Voronoi_volume_A3": 15.9}, "guest_to_neighbours_A": {"Ru": [2.59], "Mo": [2.68, 2.68, 2.8, 2.81, 2.83, 2.84, 2.99, 3.0, 3.04, 3.15]}, "guest_Voronoi_volume_A3": 16.6, "largest_move_of_the_host_A": 0.17, "guest_Bader_charge_e": -1.0, "segregation_energy_eV": -0.64}}, {"form": "in place of Mo, 1.2 Å from the plane", "such_places_per_nm2": 0.95, "r²SCAN": {"site_without_the_guest": {"neighbours": "3 Ru at a mean 2.78 Å and 10 Mo at a mean 2.89 Å", "Voronoi_volume_A3": 15.6}, "guest_to_neighbours_A": {"Ru": [2.67, 2.92, 2.93], "Mo": [2.72, 2.79, 2.82, 2.82, 2.86, 2.87, 2.9, 3.07, 3.08, 3.25]}, "guest_Voronoi_volume_A3": 16.4, "largest_move_of_the_host_A": 0.12, "guest_Bader_charge_e": -0.97, "segregation_energy_eV": -0.52}}, {"form": "in place of Mo, 1.1 Å from the plane", "such_places_per_nm2": 1.9, "r²SCAN": {"site_without_the_guest": {"neighbours": "3 Ru at a mean 2.82 Å and 10 Mo at a mean 2.91 Å", "Voronoi_volume_A3": 15.8}, "guest_to_neighbours_A": {"Ru": [2.71, 2.77, 3.26], "Mo": [2.71, 2.76, 2.77, 2.8, 2.88, 2.88, 3.01, 3.06, 3.08, 3.19]}, "guest_Voronoi_volume_A3": 16.5, "largest_move_of_the_host_A": 0.08, "guest_Bader_charge_e": -0.96, "segregation_energy_eV": -0.46}}, {"form": "in place of Mo, 1.1 Å from the plane", "such_places_per_nm2": 1.9, "r²SCAN": {"site_without_the_guest": {"neighbours": "3 Ru at a mean 2.77 Å and 10 Mo at a mean 2.90 Å", "Voronoi_volume_A3": 15.5}, "guest_to_neighbours_A": {"Ru": [2.7, 2.77, 2.95], "Mo": [2.73, 2.78, 2.8, 2.8, 2.82, 2.87, 2.94, 3.07, 3.13, 3.31]}, "guest_Voronoi_volume_A3": 16.3, "largest_move_of_the_host_A": 0.11, "guest_Bader_charge_e": -0.97, "segregation_energy_eV": -0.39}}, {"form": "in place of Mo, 1.1 Å from the plane", "such_places_per_nm2": 1.9, "r²SCAN": {"site_without_the_guest": {"neighbours": "2 Ru at a mean 2.72 Å and 10 Mo at a mean 2.90 Å", "Voronoi_volume_A3": 15.7}, "guest_to_neighbours_A": {"Ru": [2.63, 3.03, 3.26], "Mo": [2.69, 2.74, 2.74, 2.81, 2.84, 2.85, 2.99, 3.03, 3.11, 3.22]}, "guest_Voronoi_volume_A3": 16.5, "largest_move_of_the_host_A": 0.11, "guest_Bader_charge_e": -0.98, "segregation_energy_eV": -0.38}}, {"form": "in place of Mo, 1.1 Å from the plane (the tightest site)", "such_places_per_nm2": 1.9, "r²SCAN": {"site_without_the_guest": {"neighbours": "3 Ru at a mean 2.77 Å and 10 Mo at a mean 2.89 Å", "Voronoi_volume_A3": 15.3}, "guest_to_neighbours_A": {"Ru": [2.7, 2.85, 2.89], "Mo": [2.74, 2.74, 2.77, 2.77, 2.78, 2.83, 3.02, 3.1, 3.16, 3.24]}, "guest_Voronoi_volume_A3": 16.1, "largest_move_of_the_host_A": 0.15, "guest_Bader_charge_e": -1.0, "segregation_energy_eV": -0.29}}], "lowest_form": {"segregation_energy_eV": {"r²SCAN": -0.74, "PBEsol": -0.71, "RPBE": -0.69}, "agreement": "The methods agree on the sign. In r²SCAN, PBEsol and RPBE the interface binds the guest. They span 0.05 eV, or 7% of the largest."}, "cohesion": {"method": "The cell is parted between its two materials by 13 Å of vacuum, with a dipole correction, and relaxed. The change in the work of separation is the guest's energy on the faces less that in its lowest form at the interface (Rice and Wang's measure), so a positive one strengthens it and a negative one embrittles it. This is ideal brittle parting, with no plasticity, and it matters only as far as the guest gathers there. r²SCAN relaxed 4 of the potential's forms on the faces. The two materials stay joined at the cell's second interface.", "lab_check": "This sort missed its lab check, of the sign of a guest's effect on adhesion. With the guest in the lowest form that counted on either face, r²SCAN (in some cases r²SCAN+rVV10) had the right sign in 12 of 13 cases where it lowers a measured adhesion, and in 6 of 11 where it raises one (3 of 11 before we found values on oxides' faces unsound, and stopped counting them). With the guest kept on the wire's face those were 9 of 13 and 9 of 11. Most of the measurements are loose, and a bare face can be far more reactive than a real one.", "with_the_guest_on_the_face_of_the_wire": {"form": "added, 2.1 Å beyond the outermost plane of the face of Mo", "r²SCAN": {"guest_to_neighbours_A": {"Mo": [2.69, 2.69, 2.84, 3.29]}, "largest_move_of_the_host_A": 0.06, "guest_Bader_charge_e": -0.58, "change_in_work_function_eV": -0.09, "segregation_energy_eV": -1.75}, "change_in_work_of_separation_eV_per_guest": {"r²SCAN": -1.01, "PBEsol": -0.93, "RPBE": -1.27}, "at_this_coverage": {"r²SCAN": {"J_m2": -0.15, "percent_of_the_clean_work": -3.1}}, "agreement": "The methods agree on the sign. In r²SCAN, PBEsol and RPBE it lowers the work of separation of the interface. They span 0.34 eV, or 27% of the largest.", "on_another_form": "In PBEsol the change is that of another of r²SCAN's forms there, which lies lower in that method."}, "with_the_guest_on_the_face_of_the_other_material": {"form": "added, 2.1 Å beyond the outermost plane of the face of Ru", "r²SCAN": {"guest_to_neighbours_A": {"Ru": [2.69, 2.69, 2.69]}, "largest_move_of_the_host_A": 0.02, "guest_Bader_charge_e": -0.29, "change_in_work_function_eV": -0.17, "segregation_energy_eV": -1.4}, "change_in_work_of_separation_eV_per_guest": {"r²SCAN": -0.66, "PBEsol": -0.47, "RPBE": -0.91}, "at_this_coverage": {"r²SCAN": {"J_m2": -0.1, "percent_of_the_clean_work": -2.0}}, "agreement": "The methods agree on the sign. In r²SCAN, PBEsol and RPBE it lowers the work of this parting, which isn't the easiest. They span 0.44 eV, or 48% of the largest."}}, "structure": {"about": "The lowest form at the interface, relaxed in r²SCAN, in Å, from the guest outwards. The interface is normal to z.", "cell": [[-5.457, -7.718, 0.0], [11.824, -2.573, 0.0], [-0.055, -0.078, 21.991]], "atoms": "Au 0.00 0.00 0.00; Ru 0.34 0.12 2.57; Mo 0.93 1.33 -2.13; Mo -0.95 -1.34 -2.13; Mo -2.79 0.00 0.19; Mo 0.99 -2.62 0.21; Mo -0.94 2.65 0.22; Mo 2.83 -0.04 0.21; Mo 1.80 -1.27 -2.03; Mo -1.80 1.26 -2.03; Mo -1.76 -2.51 0.19; Mo 1.79 2.51 0.16; Ru -2.20 -1.02 2.49; Ru -1.98 1.65 2.40; Ru 0.02 -2.66 2.49; Ru 2.49 -1.49 2.44; Ru 0.55 2.83 2.47; Ru 2.79 1.29 2.43; Mo -0.02 0.00 -4.29; Mo 3.63 1.28 -2.05; Mo -0.01 -3.85 -2.05; Mo -0.01 3.86 -2.05; Mo -3.65 -1.29 -2.04; Mo -3.62 2.52 0.18; Mo 3.63 -2.59 0.20; Ru -1.26 0.26 4.58; Ru 0.98 -1.36 4.57; Ru 1.25 1.43 4.56; Mo 2.71 -0.01 -4.28; Mo 0.90 -2.58 -4.28; Ru -4.41 0.62 2.44; Mo -0.94 2.58 -4.28; Mo -2.76 0.00 -4.28; Ru -2.50 -3.77 2.33; Mo 2.72 -3.86 -2.05; Mo -2.73 3.86 -2.04; Mo 4.55 -1.29 -2.04; Mo 2.72 3.86 -2.06; Mo -4.56 1.28 -2.04; Mo 4.47 2.58 0.18; Mo -4.50 -2.69 0.17; Ru -1.76 4.35 2.51; Mo 1.80 2.58 -4.30; Mo -1.85 -2.58 -4.30; Ru 2.39 -4.18 2.38; Ru -1.53 -2.50 4.61; Mo -5.49 -0.03 0.20; Mo 5.53 0.08 0.18; Ru 4.98 -0.51 2.48; Ru -1.05 2.96 4.61; Ru 3.45 -0.22 4.57; Ru -4.76 -2.03 2.50; Ru -3.75 -0.83 4.58; Ru -4.30 3.39 2.47; Ru -3.54 1.92 4.58; Mo 3.61 -2.57 -4.26; Ru 0.79 -4.07 4.56; Mo -3.65 2.57 -4.26; Ru 3.29 -2.92 4.59; Ru 5.41 2.30 2.46; Ru 3.76 2.54 4.56; Ru 0.36 0.13 6.67; Mo 0.87 1.28 -6.51; Mo -0.95 -1.29 -6.50; Mo 4.52 2.57 -4.28; Mo -4.58 -2.57 -4.27; Mo 6.35 1.29 -2.07; Mo -6.37 -1.29 -2.04; Mo 1.79 -1.29 -6.50; Mo -1.86 1.29 -6.50; Mo 5.44 0.00 -4.27; Mo -5.48 0.00 -4.27; Ru -4.01 -3.56 4.56; Ru -2.15 -1.04 6.67; Ru -1.96 1.68 6.65; Ru 0.08 -2.66 6.67; Ru 0.54 2.85 6.66; Ru 2.56 -1.51 6.66; Ru -3.33 4.63 4.56; Ru 2.88 1.24 6.62; Ru -6.94 -0.59 2.46; Mo 3.60 1.28 -6.50; Ru 5.97 0.86 4.56; Mo -0.04 3.86 -6.50; Mo -0.04 -3.86 -6.50; Mo -3.68 -1.29 -6.51; Ru -6.03 0.71 4.57; Mo 7.25 2.52 0.15; Mo -7.27 -2.50 0.21; Ru -4.45 0.64 6.62; Ru -2.43 -3.78 6.64; Mo 4.52 -1.28 -6.50; Mo 2.70 -3.86 -6.49; Mo 2.69 3.86 -6.51; Ru -6.29 -2.02 4.59; Mo -2.77 3.86 -6.50; Mo -4.59 1.29 -6.50; Ru -1.74 4.41 6.68; Ru 2.40 -4.20 6.62; Ru 5.06 -0.44 6.63; Ru -4.66 -2.12 6.67; Ru -4.24 3.34 6.66; Mo -0.06 0.00 -8.72; Mo 7.26 2.57 -4.27; Mo -7.30 -2.57 -4.27; Ru -1.18 0.22 8.77; Ru 5.35 2.34 6.65; Ru 0.89 -1.32 8.75; Ru 1.37 1.47 8.72; Mo 0.87 -2.57 -8.72; Mo 2.68 0.01 -8.73; Mo -0.96 2.57 -8.72; Mo -2.79 -0.01 -8.73; Mo 6.33 1.29 -6.50; Mo -6.40 -1.28 -6.49; Mo 1.76 2.57 -8.73; Mo -1.88 -2.58 -8.72; Ru -1.51 -2.51 8.85; Ru -1.04 2.95 8.85; Ru 3.52 -0.24 8.76; Ru -3.71 -0.73 8.72; Ru -6.95 -0.58 6.66; Ru 0.85 -4.08 8.75; Ru -3.53 1.96 8.81; Mo 3.59 -2.56 -8.71; Mo -3.69 2.57 -8.73; Ru 3.35 -2.88 8.88; Ru 3.84 2.53 8.81; Mo 4.50 2.57 -8.73; Mo -4.60 -2.58 -8.72; Mo 5.41 0.01 -8.73; Ru -4.04 -3.55 8.77; Mo -5.50 0.00 -8.73; Ru -3.31 4.65 8.75; Ru 5.96 0.81 8.71; Ru -6.04 0.72 8.76; Ru -6.18 -2.11 8.75; Mo -0.96 -1.26 -10.93; Mo 0.76 1.23 -10.96; Mo 1.84 -1.28 -10.94; Mo -1.90 1.31 -10.96; Mo -0.09 -3.85 -10.94; Mo -0.05 3.89 -10.93; Mo 3.55 1.28 -10.97; Mo 7.23 2.58 -8.70; Mo -3.73 -1.38 -10.96; Mo -7.33 -2.57 -8.72; Mo 4.50 -1.25 -10.94; Mo 2.64 -3.89 -10.94; Mo -2.78 3.84 -10.94; Mo 2.69 3.85 -10.96; Mo -4.61 1.26 -10.97; Mo 6.37 1.38 -10.94; Mo -6.46 -1.20 -10.94"}, "run_times": ["relaxations with the learned potential PET-MAD, which propose the guest's sites, 3 runs (128 to 154 atoms): 86 to 163 s each on 16 vCPUs (Intel Xeon).", "r²SCAN relaxation, 13 runs (128 to 154 atoms): 177 to 1,200 s each on 8 vCPUs (AMD EPYC, AMD EPYC 9755, Intel Xeon, Intel Xeon 6975P-C, Intel Xeon Platinum 8488C).", "r²SCAN single point, with a search for lower electronic states, in the DFT code, 10 runs (128 to 154 atoms): 340 to 1,627 s each on 16 vCPUs (AMD EPYC, Intel Xeon, Intel Xeon 6975P-C).", "PBEsol stresses of the perfect crystal, for its lattice, in the DFT code (1 atoms): 5 s on 16 vCPUs (AMD EPYC).", "PBEsol single point, with a search for lower electronic states, in the DFT code, 2 runs (128 to 154 atoms): 265 to 605 s each on 16 vCPUs (Intel Xeon).", "PBEsol single point, with a search for lower electronic states, in the DFT code (128 atoms): 25 s on one H200.", "RPBE stresses of the perfect crystal, for its lattice, in the DFT code (1 atoms): 4 s on 16 vCPUs (AMD EPYC).", "RPBE single point, with a search for lower electronic states, in the DFT code, 2 runs (128 to 154 atoms): 240 to 1,498 s each on 16 vCPUs (Intel Xeon, Intel Xeon 6975P-C).", "RPBE single point, with a search for lower electronic states, in the DFT code (128 atoms): 15 s on one H200.", "PBEsol single point, with a search for lower electronic states, in the DFT code, 5 runs (154 to 155 atoms): 26 to 40 s each on one H100.", "RPBE single point, with a search for lower electronic states, in the DFT code, 5 runs (154 to 155 atoms): 28 to 42 s each on one H100.", "r²SCAN relaxation (154 atoms): 15 s on one H200.", "r²SCAN relaxation, 3 runs (154 to 155 atoms): 290 to 628 s each on 16 vCPUs (AMD EPYC).", "r²SCAN relaxation, 2 runs (154 to 155 atoms): 16 to 17 s each on one H100.", "r²SCAN single point, with a search for lower electronic states, in the DFT code (154 atoms): 91 s on one H200.", "r²SCAN single point, with a search for lower electronic states, in the DFT code, 3 runs (154 to 155 atoms): 96 to 104 s each on one H100."]}